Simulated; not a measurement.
{"material": "amorphous InGaZnO₄", "defect": "In in place of Ga", "method": "These results are calculated by density functional theory, in the hybrid HSE06 unless a key names another functional. The film is modelled by 6 periodic cells, with no surface, which were chosen from 8 for a low energy and a wide gap. First the learned potential PET-MAD-S 1.6 quenched them from the melt at about 60 K/ps, with springs to keep hot anions from pairing. r²SCAN then aged each by keeping whichever of over 100 local disturbances lowered it, and r²SCAN+rVV10 relaxed it to zero stress. Plain r²SCAN then relaxed its atoms once more. Each site is a random Ga atom of a cell. The film only relaxes about the defect, and isn't melted or annealed with it, so an impurity that was there during growth may be bonded otherwise. Our plane-wave PAW DFT code relaxed each charge at fixed volume and spin, first in r²SCAN (500 eV) from distorted starts and from the neighbouring charges' structures, and then in HSE06 (450 eV) from the best of those, at the k-point (¼, ¼, ¼), with Γ too for the band edges. Spin–orbit coupling and zero-point motion are left out. Charged cells have Kumagai and Oba's correction, and vertical levels that of Gake et al., both in our own code, with the film's dielectric constants from perturbation theory in r²SCAN, at Γ in one to three of its cells.", "known_error": "In our tests, mostly on vacancies, H and main-group guests in oxides and nitrides, a site's thermodynamic level in HSE06 moved by 0.05 eV in VASP at the same structures (root mean square), by 0.2 in a cell four times as large, and by 0.2 with 60% more starts, which moved a mean of six sites by 0.1. Most hardly moved, and a few by 1 eV or more. Those starts moved HSE06's vertical levels by 0.4 eV, and formation energies in both HSE06 and r²SCAN by 0.2, apart from two sites in Si₃N₄. Where we compared them, HSE06's gaps of such cells lay from about 1.5 eV under measured ones (SiO₂ and AlN) to about 1 over (Nb₂O₅), so whether a level near an edge is in a real film's gap isn't settled.", "check_against_measurements": "In HSE06, eleven vertical levels in amorphous oxides were 0.9 eV from measured absorption, photoemission and detrapping energies (root mean square), which misses our bar of 0.6, though an absorption also has the attraction that these leave out. The error in a change was 1.2 eV, against 2.1 for predicting none. HSE06's thermodynamic levels in two silicate glasses failed against redox potentials in melts: under 80% of pairs were in order, and changes were worse than predicting none. A melt compensates each charge and these cells don't, and the errors follow the defect's charge, by about 1 eV for each unit.", "definitions": "A level is the Fermi level at which two relaxed charges are equal in energy, whatever barrier lies between them. A vertical level keeps the atoms of its first charge, and has no attraction between electron and hole. Each method's edges are its own highest filled and lowest empty levels of the same cell with nothing added. They can be tail states, and they and the film's own traps can lie on the miscoordinated atoms that a fast quench leaves. U is the level at which a charge gains an electron less that at which it loses one. It is given only at sites where every carrier is on or beside the defect, and the spin on the In changes in both steps with no bond between anions made or broken, so its mean needn't be the difference of the mean levels. A carrier counts as spread if under about half of it lies in a sphere of 15 atoms' volume. So small a cell can't hold a shallow, hydrogen-like state. A state with no unpaired electron is spin-restricted. Each method has its own state of each charge, which is the lowest that it found, except that one with a spread carrier has to be 0.7 eV lower to count, and one with a carrier trapped elsewhere 0.5 eV. Charges that weren't tried can be lower, as the film itself can trap further carriers. A bond is any contact within 0.45 Å of the covalent radii's sum that no third atom bridges at over 80°. Formation energies have the Fermi level at the method's own valence edge, and exchange atoms with tetragonal In and α-Ga. They leave out what the glass itself gained, where undoing the defect shows a gain. If the In held all the change, its formal valence would be the charge plus 3. An atom's spin or share is that in its Voronoi cell.", "charges_tried": ["+1", "0", "−1", "−2"], "site": "3 of 6", "place_angstrom": [3.21, 8.13, 0.65], "bonds_of_the_Ga_that_was_there_in_r2scan": "O at 1.82, O at 1.83, O at 1.83, O at 1.87 Å", "the_host_cells_atoms_by_number_of_bonds_in_r2scan": {"Ga": {"4": 9, "5": 6}, "In": {"5": 5, "6": 10}, "O": {"3": 24, "4": 36}, "Zn": {"4": 10, "5": 5}}, "structure_before_relaxing_made_from_the_r2scan_host": {"lattice_angstrom": [[11.193, -0.262, -0.136], [-0.263, 10.803, -0.078], [-0.131, -0.079, 10.673]], "positions_angstrom": {"Ga1": [0.13, 7.38, 0.63], "Ga2": [2.57, 9.74, 6.59], "Ga3": [3.86, 1.04, 4.49], "Ga4": [5.54, 6.13, 0.78], "Ga5": [6.96, 1.76, 7.5], "Ga6": [9.32, 9.32, 11.38], "Ga7": [7.17, 3.53, 2.09], "Ga8": [4.3, 9.15, 3.38], "Ga9": [9.48, 0.46, 6.67], "Ga10": [1.56, 3.1, 3.45], "Ga11": [9.74, 8.74, 3.86], "Ga12": [6.94, 7.1, 3.56], "Ga13": [5.36, 2.3, 10.32], "Ga14": [8.97, 8.47, 6.85], "In15": [2.09, 1.77, 6.79], "In16": [7.76, 2.2, 4.61], "In17": [4.68, 3.79, 7.03], "In18": [1.55, 6.71, 3.29], "In19": [4.29, 6.9, 5.77], "In20": [10.52, 3.91, 1.05], "In21": [4.56, 4.21, 3.6], "In22": [0.8, 10.43, 9.0], "In23": [10.08, 5.67, 8.34], "In24": [3.47, 1.12, 1.37], "In25": [7.38, 5.16, 6.05], "In26": [1.71, 4.87, 6.41], "In27": [4.36, 10.01, 8.98], "In28": [6.05, 9.75, 5.97], "In29": [10.47, 2.58, 8.89], "O30": [6.67, 5.79, 10.16], "O31": [5.87, 8.57, 9.52], "O32": [6.16, 5.68, 4.44], "O33": [0.9, 1.2, 2.87], "O34": [2.98, 0.22, 8.07], "O35": [9.38, 7.53, 10.98], "O36": [10.04, 7.03, 6.79], "O37": [8.85, 4.21, 4.88], "O38": [2.71, 8.86, 9.72], "O39": [5.22, -0.16, 4.45], "O40": [5.42, 5.82, 7.2], "O41": [2.51, 4.77, 2.8], "O42": [8.6, 4.72, 1.95], "O43": [3.66, 4.84, 5.39], "O44": [9.15, 9.92, 8.02], "O45": [8.77, 7.16, 3.83], "O46": [5.62, 4.69, 1.85], "O47": [3.22, 7.77, 4.12], "O48": [0.42, 6.83, 9.6], "O49": [-0.2, 3.56, 3.12], "O50": [3.35, 2.34, 3.22], "O51": [8.77, 1.85, 7.92], "O52": [-0.13, 6.12, 1.99], "O53": [9.45, 4.27, 9.84], "O54": [0.45, 5.91, 4.91], "O55": [8.03, 5.49, 7.95], "O56": [7.86, 10.2, 0.2], "O57": [9.86, 1.55, 5.19], "O58": [4.2, 8.91, 6.79], "O59": [9.37, 9.59, 5.44], "O60": [5.9, 2.95, 8.68], "O61": [3.92, 3.08, 0.32], "O62": [7.15, 2.77, 0.35], "O63": [11.04, 4.04, 7.35], "O64": [5.83, 8.32, 4.36], "O65": [7.58, 0.6, 5.98], "O66": [0.3, 1.29, 7.91], "O67": [6.65, 3.17, 6.26], "O68": [9.58, 9.92, 2.47], "O69": [3.78, 6.37, 0.36], "O70": [10.19, 1.86, 0.18], "O71": [6.25, 0.13, 8.1], "O72": [2.97, 10.47, 2.74], "O73": [1.63, 8.0, 1.54], "O74": [8.46, 1.89, 2.61], "O75": [1.28, 3.08, 5.32], "O76": [-0.26, 9.97, 10.75], "O77": [1.03, 9.05, 7.35], "O78": [1.89, 1.07, 10.51], "O79": [2.33, 6.77, 6.89], "O80": [4.07, 2.02, 6.03], "O81": [2.71, 3.54, 7.93], "O82": [0.37, 8.59, 4.12], "O83": [4.63, 8.82, 1.57], "O84": [7.16, 8.22, 7.02], "O85": [6.14, 2.79, 3.45], "O86": [6.78, 7.31, 1.72], "O87": [5.08, 0.62, 0.07], "O88": [1.14, 3.99, 0.0], "O89": [2.34, 0.1, 5.33], "Zn90": [9.83, 5.36, 3.58], "Zn91": [2.28, 2.82, 9.67], "Zn92": [7.39, 9.79, 8.87], "Zn93": [10.49, 3.36, 5.53], "Zn94": [0.44, 1.03, 1.0], "Zn95": [2.74, 4.76, 0.84], "Zn96": [8.29, 6.26, 0.84], "Zn97": [6.44, 6.92, 8.48], "Zn98": [6.34, 9.05, 0.74], "Zn99": [7.48, 4.16, 9.4], "Zn100": [1.2, 10.24, 3.52], "Zn101": [8.39, 1.27, 0.77], "Zn102": [10.22, 1.29, 3.25], "Zn103": [0.48, 7.66, 5.94], "Zn104": [1.86, 7.53, 8.55], "In105": [3.21, 8.13, 0.65]}}, "gap_in_hse06_ev": 2.7, "gap_in_r2scan_ev": 1.5, "levels": [{"charges": "+1/0", "above_valence_edge_in_hse06_ev": 0.37, "below_conduction_edge_in_hse06_ev": 2.33, "above_valence_edge_in_r2scan_ev": -0.05, "notes_on_hse06": ["Here the spin changes on the atoms beside the In, and hardly on the In itself."]}, {"charges": "0/−1", "above_valence_edge_in_hse06_ev": null, "below_conduction_edge_in_hse06_ev": null, "notes_on_hse06": ["Here there is no value, as a carrier is spread over the cell at charge −1."]}, {"charges": "−1/−2", "above_valence_edge_in_hse06_ev": null, "below_conduction_edge_in_hse06_ev": null, "notes_on_hse06": ["Here there is no value, as a carrier is spread over the cell at charge −1."]}, {"charges": "0/−2", "above_valence_edge_in_hse06_ev": 3.9, "below_conduction_edge_in_hse06_ev": -1.2, "notes_on_hse06": ["Here it lies above the conduction edge, so charge −2 is at best metastable."]}], "vertical_levels": [{"from_charge": "+1", "to_charge": "0", "above_valence_edge_in_hse06_ev": 1.6, "below_conduction_edge_in_hse06_ev": 1.1}, {"from_charge": "−2", "to_charge": "−1", "above_valence_edge_in_hse06_ev": 2.01, "below_conduction_edge_in_hse06_ev": 0.69}], "states_in_hse06": [{"charge": "+1", "unpaired_electrons": 1, "carriers": "on or beside the defect", "lowest_of_the_charges_tried_at_fermi_levels": "below 0.37 eV", "formation_energy_in_r2scan_ev": 1.46, "correction_included_in_hse06_ev": 0.22, "bonds_of_the_added_In": "O at 1.99, O at 2.01, O at 2.07, O at 2.10, O at 2.34 Å", "atoms_with_most_spin": [{"atom": "O72", "spin": 0.48, "from_the_added_atom_angstrom": 2.3, "bonds": "Zn at 2.07, In at 2.12, Ga at 2.27, In at 2.34 Å"}, {"atom": "O83", "spin": 0.36, "from_the_added_atom_angstrom": 2.1, "bonds": "Ga at 1.84, Zn at 1.93, In at 2.07 Å"}], "other_minima": [{"uncorrected_energy_over_this_in_hse06_ev": -0.2, "unpaired_electrons": 1, "carriers": "some trapped elsewhere in the film"}, {"uncorrected_energy_over_this_in_hse06_ev": 0.27, "unpaired_electrons": 1, "carriers": "some trapped elsewhere in the film"}], "unpaired_electrons_tried_in_either_method": [1], "starts": {"HSE06": 3, "r²SCAN": 15}, "largest_force_ev_per_angstrom": 0.018, "relaxed_positions_of_atoms_that_moved_over_0.15_angstrom": {"Ga1": [0.03, 7.22, 0.67], "Ga3": [4.0, 1.14, 4.6], "Ga8": [4.42, 9.05, 3.57], "O33": [1.03, 1.1, 2.8], "O38": [2.61, 9.0, 9.61], "O49": [-0.17, 3.37, 3.07], "O52": [-0.17, 5.97, 2.03], "O59": [9.21, 9.55, 5.41], "O64": [5.89, 8.27, 4.51], "O69": [3.74, 6.43, 0.52], "O72": [2.94, 10.2, 2.3], "O73": [1.36, 7.96, 1.69], "O83": [4.79, 9.06, 1.78], "O84": [7.19, 8.31, 7.2], "O89": [2.47, 0.11, 5.22], "In105": [3.09, 8.41, 0.8]}}, {"charge": "0", "unpaired_electrons": 0, "lowest_of_the_charges_tried_at_fermi_levels": "above 0.37 eV", "formation_energy_in_r2scan_ev": 1.41, "bonds_of_the_added_In": "O at 2.00, O at 2.02, O at 2.03, O at 2.15, O at 2.33 Å", "unpaired_electrons_tried_in_either_method": [0], "starts": {"HSE06": 1, "r²SCAN": 9}, "largest_force_ev_per_angstrom": 0.024, "relaxed_positions_of_atoms_that_moved_over_0.15_angstrom": {"Ga1": [0.06, 7.2, 0.62], "Ga3": [3.96, 1.15, 4.61], "Ga9": [9.34, 0.43, 6.58], "O38": [2.64, 8.98, 9.63], "O59": [9.23, 9.56, 5.38], "O66": [0.44, 1.38, 8.03], "O69": [3.76, 6.44, 0.49], "O72": [2.88, 10.18, 2.4], "O73": [1.38, 7.94, 1.63], "O83": [4.92, 8.89, 1.71], "Zn98": [6.49, 9.01, 0.73], "In105": [3.14, 8.46, 0.86]}}, {"charge": "−1", "unpaired_electrons": 1, "carriers": "some spread over the cell", "bonds_of_the_added_In": "O at 2.00, O at 2.02, O at 2.03, O at 2.15, O at 2.32 Å", "atoms_with_most_spin": [{"atom": "In24", "spin": 0.03, "from_the_added_atom_angstrom": 3.5, "bonds": "O at 2.10, O at 2.10, O at 2.13, O at 2.18, O at 2.27 Å"}], "other_minima": [{"uncorrected_energy_over_this_in_hse06_ev": 1.2, "unpaired_electrons": 1, "carriers": "on or beside the defect"}], "unpaired_electrons_tried_in_either_method": [1], "starts": {"HSE06": 3, "r²SCAN": 12}, "largest_force_ev_per_angstrom": 0.007, "relaxed_positions_of_atoms_that_moved_over_0.15_angstrom": {"Ga1": [0.06, 7.2, 0.62], "Ga3": [3.96, 1.15, 4.61], "O38": [2.63, 8.98, 9.63], "O52": [-0.2, 5.99, 2.01], "O72": [2.88, 10.18, 2.4], "O73": [1.38, 7.93, 1.63], "O83": [4.93, 8.89, 1.71], "Zn98": [6.49, 9.01, 0.72], "In105": [3.14, 8.46, 0.86]}}, {"charge": "−2", "unpaired_electrons": 0, "carriers": "on or beside the defect", "correction_included_in_hse06_ev": 0.35, "bonds_of_the_added_In": "O at 2.10, O at 2.12, O at 2.18, Ga at 2.83, Zn at 2.94 Å", "other_minima": [{"uncorrected_energy_over_this_in_hse06_ev": -0.63, "unpaired_electrons": 0, "carriers": "some spread over the cell"}, {"uncorrected_energy_over_this_in_hse06_ev": 0.11, "unpaired_electrons": 2, "carriers": "some away from the defect"}], "unpaired_electrons_tried_in_either_method": [0, 2], "starts": {"HSE06": 3, "r²SCAN": 21}, "largest_force_ev_per_angstrom": 0.049, "relaxed_positions_of_atoms_that_moved_over_0.15_angstrom": {"Ga4": [5.45, 5.92, 0.65], "Ga9": [9.3, 0.47, 6.57], "Ga12": [6.76, 7.37, 3.52], "Ga14": [9.11, 8.57, 6.99], "In25": [7.3, 5.27, 5.91], "In28": [6.08, 9.68, 6.19], "O30": [6.65, 5.68, 10.06], "O31": [5.74, 8.54, 9.73], "O32": [6.26, 5.6, 4.14], "O34": [3.1, 0.32, 8.09], "O38": [2.57, 8.97, 9.72], "O39": [4.98, -0.39, 4.86], "O44": [9.33, 10.14, 7.97], "O45": [8.66, 7.24, 3.67], "O46": [5.51, 4.45, 1.69], "O55": [8.06, 5.47, 7.79], "O58": [4.18, 8.89, 7.05], "O59": [9.16, 9.57, 5.43], "O61": [3.85, 3.03, 0.19], "O64": [6.04, 7.89, 5.19], "O66": [0.64, 1.52, 8.24], "O69": [3.72, 6.23, 0.2], "O72": [3.12, 10.51, 2.79], "O73": [1.48, 7.96, 1.62], "O78": [1.92, 0.99, 10.65], "O83": [6.17, 9.15, 2.87], "O84": [7.35, 8.41, 7.55], "O86": [6.59, 7.04, 1.62], "Zn90": [9.61, 5.46, 3.44], "Zn91": [2.16, 2.71, 9.6], "Zn98": [6.27, 8.98, 0.94], "Zn99": [7.51, 4.14, 9.23], "In105": [3.41, 8.28, 0.89]}}]}